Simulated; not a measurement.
{"formula": "Bi3O4F", "space_group": "C2/c", "property": "Bader charges", "method": {"name": "r²SCAN, with Bader's analysis of the density", "program": "our DFT code", "known_error": "In our tests on over 100 crystals, our DFT code's and VASP's mean charges of an element differed by 0.01 e in the median, and by about 0.3 e at most, in perchlorates, where our DFT code's match a calculation with all the electrons."}, "notes": ["Sites are numbered by element in the order of the structure's list, and are given only where an element's atoms differ by 0.05 e or more.", "A Bader charge is not an oxidation state: in a salt it's usually smaller, and in an alloy it also counts how the atoms share the space.", "Our own script averages the atoms' charges, and gives any maximum of the density on a bond between two like atoms of a non-metal or metalloid to those atoms.", "The values leave out spin–orbit coupling.", "The remaining notes are on the crystal's structure and ground state.", "With spin–orbit coupling a gap in r²SCAN is usually too narrow, so it needn't be nearer the real one than the gap without."], "caution": "The crystal's structure or ground state is in some doubt; see the notes after the results.", "structure": {"cell": {"a": 17.566, "b": 5.648, "c": 5.762, "beta": 100.19}, "sites": [["Bi", "4e", 0, 0.7091, 0.25], ["Bi", "8f", 0.1567, 0.2093, 0.2829], ["O", "8f", 0.07, 0.4327, 0.111], ["O", "8f", 0.1013, 0.0448, 0.5485], ["F", "4c", 0.25, 0.25, 0]], "relaxed_in": "r²SCAN", "starting_structure": "a calculated one from the Materials Project"}, "values": {"mean_charges_e": {"Bi": 1.93, "O": -1.24, "F": -0.85}, "charges_of_unlike_sites_e": {"Bi1": 2.03, "Bi2": 1.88}, "mean_basin_volumes_Å3": {"Bi": 21.1, "O": 15.0, "F": 17.6}}, "ground_state": {"method": "r²SCAN", "program": "our DFT code", "energy_above_hull_meV_per_atom": 31, "magnetic_order": "none"}, "notes_on_the_results": {"notes": ["The remaining notes are on the crystal's structure and ground state.", "Another structure of this formula, one from the Materials Project in space group P2/c, lies 17 meV per atom below the crystal.", "Without spin–orbit coupling, a wide gap in r²SCAN of an oxide of Bi is typically within about 10% of the measured edge of absorption."]}, "run_times": {"this_property": ["Our DFT code, r²SCAN single point with Bader charges (16 atoms, 147 k-points): 10 s on 16 vCPUs (AMD EPYC)."]}}